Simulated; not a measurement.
{"formula": "RbCu2TcBr8", "space_group": "C2/m", "property": "magnetic ground state among collinear orders", "method": {"name": "r²SCAN+rVV10", "program": "dft", "known_error": "On oxides and halides that come out as metals without a U in our tests, it told rightly whether a magnet has a net moment or is an antiferromagnet in 25 of 44, and gave moments to 32 of 38 that have no magnetic order. Its competing phases and elements may have used any of our builds. Put on one zero, their energies agreed within 0.13 meV per atom in nine of ten, but about one magnetic run in fifty ended in another state."}, "notes": ["The moments are spins alone, and a site's is that within a sphere whose radius is about 0.4 of its atom's shortest bond. That holds only a third to three quarters of a 4d or 5d ion's spin.", "A label such as Br1 counts that element's sites, in the structure's order.", "r²SCAN binds monovalent Cu in halides too weakly against divalent Cu and the metal, by 0.3 to 0.5 eV for each Cu atom in our tests against measurement. So it makes the real CuCl, CuBr and CuI unstable, and halides with less Cu too stable.", "Without a U, r²SCAN+rVV10 can turn an insulating oxide or halide with moments into a metal.", "r²SCAN+rVV10 can give a metal moments that are too large, or that the real one lacks, and can choose the wrong order."], "caution": "Some of these results are doubtful; see the notes after them.", "structure": {"cell": {"a": 10.391, "b": 7.199, "c": 9.488, "beta": 97.49}, "sites": [["Rb", "2a", 0, 0, 0], ["Cu", "4i", 0.3618, 0, 0.7117], ["Tc", "2c", 0, 0, 0.5], ["Br", "4i", 0.2398, 0, 0.4845], ["Br", "4i", 0.3286, 0, 0.9453], ["Br", "8j", 0.0272, 0.245, 0.692]], "relaxed_in": "r²SCAN+rVV10", "starting_structure": "a calculated one from the Alexandria database"}, "values": {"magnetic_order": "antiferromagnetic", "kind_of_order_is_decided_in_this_method": true, "net_moment_μB_per_formula_unit": 0.0, "site_moments_μB": {"Cu": [0.28, -0.28], "Tc": [2.06, -2.06], "Br1": [0.05, -0.05], "Br2": [0.08, -0.08], "Br3": [0.06, -0.06, 0.01, -0.01]}, "list_of_orders": [{"order": "the ground state's order (spins opposed in half of the Tc–Tc pairs at 6.32 Å and all at 9.49 Å)", "energy_meV_per_magnetic_atom": -10.7}, {"order": "spins opposed in all of the Tc–Tc pairs at 6.32 Å and none at 9.49 Å", "energy_meV_per_magnetic_atom": -2.1}, {"order": "parallel spins", "energy_meV_per_magnetic_atom": 0}, {"order": "parallel spins with the moments on Cu reversed", "energy_meV_per_magnetic_atom": 0.6}]}, "ground_state": {"method": "r²SCAN+rVV10", "program": "dft", "energy_above_hull_meV_per_atom": 79}, "notes_on_the_results": {"notes": ["By their coarse meshes of k-points, the list's energies can be several meV off.", "Spins are opposed in half of the Tc–Tc pairs at 6.32 Å and in all at 7.20 Å. The spins form alternating (1 1 −1) layers, 5.2 Å apart. With its spins parallel, the net moment is 2.00 μB per formula unit, which counts the spin outside the spheres too.", "This is the lowest state found from 14 collinear starts. The list's distances and energies, per Tc, are from rougher runs with fewer k-points, on the structure relaxed from parallel spins. With the full k-points, and relaxed only where that promised a gain, this state lies 5.9 meV per Tc below parallel spins. Relaxing this order promised next to no gain, so its structure is the one to which the parallel start relaxed. The list leaves out further states, from +1.4 up.", "The ground state's Fermi level lies about 0.1 eV below a gap of about 0.7 eV, with 2 holes between them for every 24 atoms."]}}